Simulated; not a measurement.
{"formula": "Cu2ZnSiS4", "space_group": "Pmn2_1", "property": "Pockels effect", "method": {"name": "r²SCAN perturbation theory for χ⁽²⁾, the Raman tensors, the Born charges and the vibrations at Γ, in a clamped cell at 0 K and at low optical frequency", "program": "The DFT code, with our own scripts for combining those by Veithen, Gonze and Ghosez's formula", "known_error": "In our tests on ten bulk crystals with gaps over 1.5 eV in r²SCAN, a main entry was typically 16% from the measured one and 0.6 to 1.3 times it, but three or four times off against films of AlN and GaN, and other entries were rougher."}, "notes": ["r is in Voigt's notation, with x, y and z along a, b and c. Symmetry gives the entries that aren't listed, and all change sign in the inverted crystal.", "Each largest value is over all polarisations of the light and directions of the field. The field's sense, which isn't given, is the one that makes r positive, and its parts' signs follow that.", "A field E changes the refractive index n by −n³rE/2.", "Where copper's 3d shell is filled, it lies too high in r²SCAN, which tends to make the gap far too narrow, so the electrons' response may be several times too large.", "The remaining notes are on the crystal's structure and ground state.", "r²SCAN puts Cu's and Ag's filled d levels too high, so such a compound's gap is typically 0.6 to 1.1 eV too narrow, and can close."], "values": {"largest_r_pm_per_V": 1.47, "largest_n3r_pm_per_V": 26.9, "largest_n3r_over_the_permittivity_along_the_field_pm_per_V": 2.97, "of_the_largest_r": {"light_polarised": "along c", "field": "along c", "electrons_part_pm_per_V": 0.77, "ions_part_pm_per_V": 0.7, "clamped_permittivity_along_the_field": 9.06, "vibrations_that_give_most": [{"frequency_cm-1": 273, "part_pm_per_V": 0.36, "kinetic_energy": "83% on S"}, {"frequency_cm-1": 314, "part_pm_per_V": 0.29, "kinetic_energy": "81% on S and 12% on Zn"}, {"frequency_cm-1": 204, "part_pm_per_V": 0.13, "kinetic_energy": "37% on S, 30% on Cu, 18% on Si and 14% on Zn"}]}, "r_pm_per_V": {"r33": -1.47, "r23": 0.52, "r51": 0.36, "r42": 0.32, "r13": -0.13}, "electrons_parts_pm_per_V": {"r33": -0.77, "r23": -0.03, "r51": -0.23, "r42": -0.03, "r13": -0.24}, "ions_parts_pm_per_V": {"r33": -0.7, "r23": 0.55, "r51": 0.59, "r42": 0.35, "r13": 0.12}, "refractive_indices_for_light_polarised": {"along a": 2.538, "along b": 2.592, "along c": 2.634}}, "structure": {"cell": {"a": 7.311, "b": 6.411, "c": 6.116}, "sites": [["Cu", "4b", 0.248, 0.1718, 0], ["Zn", "2a", 0, 0.3482, 0.4907], ["Si", "2a", 0, 0.6703, 0.9897], ["S", "2a", 0, 0.3554, 0.8739], ["S", "2a", 0, 0.6803, 0.3405], ["S", "4b", 0.2371, 0.8341, 0.8712]], "relaxed_in": "r²SCAN", "starting_structure": "a measured one from the Crystallography Open Database"}, "ground_state": {"method": "r²SCAN", "program": "dft", "energy_above_hull_meV_per_atom": 0, "magnetic_order": "none"}, "notes_on_the_results": {"notes": ["The electrons' response keeps r²SCAN's own gap, which is about 1.8 eV on its k-mesh, though a mesh can miss the band edges. The cell is clamped, as above its acoustic resonances, so the part that a piezoelectric strain adds is left out.", "The product n³r is largest for about the same light and field as r.", "The ratio of n³r to the clamped permittivity along the field is largest for about the same light and field as r."]}, "run_times": {"this_property": ["r²SCAN DFPT Raman tensors and χ⁽²⁾ with their ground state (16 atoms, 4×4×4 k-mesh, 8×8×8 k-mesh for the field's response in a reduced basis): 22 min on 16 vCPUs (AMD EPYC).", "r²SCAN DFPT Γ-point phonons, permittivity and Born charges with their ground state (16 atoms, 54 k-points, 360-point k-mesh for the field's response in a reduced basis): 7.2 min on 16 vCPUs (AMD EPYC).", "Together these used 7.9 vCPU-hours."]}}